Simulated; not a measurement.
{"formula": "Bi13O20", "space_group": "I23", "property": "surface energy and band edges", "of": {"face": "(1 1 1)", "terminations": ["Bi3O9, with O at 0.36 Å beneath it as cut", "O, with 3 O at 1.01 Å beneath it as cut"]}, "method": {"name": "r²SCAN on a slab", "program": "dft"}, "notes": ["The cut breaks 11.4 Bi–O (2.23 to 2.58 Å) bonds per nm², for the two new faces together.", "The slab's two sides differ, so its energy and stress are their means, and any pair of numbers is in the order of the terminations.", "The slab is bare and stoichiometric. A learned potential (PET-OMat) chose its cut.", "The values leave out spin–orbit coupling.", "The remaining notes are on the crystal's structure and ground state.", "r²SCAN can choose the wrong magnetic order, or give one to a crystal that really has none."], "caution": "Some of these results are doubtful; see the notes after them.", "structure": {"cell": {"a": 10.322}, "sites": [["Bi", "2a", 0, 0, 0], ["Bi", "24f", 0.016, 0.1772, 0.6789], ["O", "8c", 0.1187, 0.1187, 0.1187], ["O", "8c", 0.3133, 0.3133, 0.3133], ["O", "24f", 0.0091, 0.3665, 0.2584]], "relaxed_in": "r²SCAN", "starting_structure": "a calculated one from the Materials Project", "slab": {"atoms": 198, "thickness_A": 17.9, "surface_cell": {"a": 14.6, "b": 14.6, "gamma": 60.0}}}, "values": {"mean_surface_energy_J_per_m2": null, "ionisation_energy_eV": null, "electron_affinity_eV": null}, "ground_state": {"method": "r²SCAN", "program": "dft", "energy_above_hull_meV_per_atom": 24, "magnetic_order": "ferromagnetic", "kind_of_order_is_decided_in_this_method": false}, "notes_on_the_results": {"notes": ["As cut, the slab has an electric field inside, from a polar cut or from charge that passes between its sides, and it wasn't relaxed. Another termination of this face needn't have one. Such a field tilts a slab's levels, and makes its energy depend on its thickness. So its figures are unreliable, and none is given as a value.", "The remaining notes are on the crystal's structure and ground state.", "The magnetic order is undecided, since the lowest states are too close to rank with confidence.", "The gap depends on the order: in r²SCAN and on the same k-points, another state, with opposed spins and no net moment, has a gap that is 0.06 eV wider.", "Where a spin is spread over several atoms, as here, the gap in r²SCAN was typically about half of HSE06's in our tests."], "on_the_method": {"known_error": "None applies, since it gives no value."}}, "run_times": {"this_property": ["The learned potential PET-OMat, first guess at the structure, which DFT may not use (33 atoms): 8 s on 4 vCPUs (AMD EPYC).", "The learned potential PET-OMat, screening and relaxations of candidate slabs, 6 runs: from 14 s (at most 96 atoms) to 11 min (at most 200 atoms, 7 faces) on 16 vCPUs, summing to 23 min.", "r²SCAN single point, 21 runs (spin-polarised): from 36 s (66 atoms, 4 k-points, cell with vacuum) to 44 min (165 atoms, 8 k-points, cell with vacuum) on 16 vCPUs, summing to 3.6 h.", "r²SCAN single point, 3 runs (33 atoms, spin-polarised): from 68 s (48 k-points) to 7.1 min (80 k-points) on 4 vCPUs, summing to 11 min.", "r²SCAN single point, 2 runs (165 atoms, 28 k-points, spin-polarised, cell with vacuum): 62 to 71 min each on 32 vCPUs (Intel Xeon).", "r²SCAN relaxation in a fixed cell, 6 runs (spin-polarised, cell with vacuum): from 3.1 min (66 atoms, 9 k-points, 7 steps) to 66 min (165 atoms, 6 k-points, 21 steps) on 16 vCPUs, summing to 1.8 h.", "r²SCAN single point with band energies, 4 runs (spin-polarised): from 11 s (33 atoms, 32 k-points, bands at 1 k-point) to 30 min (165 atoms, 8 k-points, bands at 17 k-points, cell with vacuum) on 16 vCPUs (Intel Xeon), summing to 40 min.", "r²SCAN single point with band energies (33 atoms, 3×3×3 k-mesh, bands at 1 k-point, spin-polarised): 37 s on 4 vCPUs (Intel Xeon).", "HSE06 single point with band energies (33 atoms, 3×3×3 k-mesh, bands at 3 k-points, spin-polarised): 2.5 min on 32 vCPUs (Intel Xeon).", "HSE06 single point, 2 runs (66 atoms, 4 k-points, spin-polarised, cell with vacuum): 3.0 to 3.9 min each on 16 vCPUs (AMD EPYC).", "Together these used 177 vCPU-hours.", "These runs were for 7 cuts of its faces together."]}}